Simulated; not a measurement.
{"formula": "Zr6O11", "space_group": "Pmm2", "property": "relaxed structure and formation energy", "method": {"name": "r²SCAN", "program": "dft", "known_error": "On oxides and halides in our tests, it missed measured formation enthalpies by 0.07 eV per atom and volumes by 1% on average. Its competing phases and elements may have used one too. Put on one zero, their energies agreed within 0.13 meV per atom in nine of ten, but about one magnetic run in fifty ended in another state."}, "notes": ["A learned potential took the relaxation's first steps, and DFT finished it. No distortion of lower symmetry was looked for, except any that an order of spins or orbitals brings, so the crystal may be unstable against one.", "The hull is built from a list of measured and predicted phases of these elements, in the same method. Most of those were relaxed by a learned potential and then loosely by DFT, which in a few left the potential's cell as it was.", "In our tests the cohesive energies of 22 transition metals missed by 0.4 eV per atom on average, and a compound carries its elements' errors in proportion.", "A label such as Zr1 counts that element's sites, in the structure's order.", "The formation energy is relative to ω-Zr (lower in r²SCAN than its usual form) and O₂ molecules.", "The relaxed crystal is itself among the listed phases, one from the Materials Project."], "caution": "Some of these results are doubtful; see the notes after them.", "structure": {"cell": {"a": 3.587, "b": 3.604, "c": 15.612}, "sites": [["Zr", "1a", 0, 0, 0], ["Zr", "1a", 0, 0, 0.3313], ["Zr", "1a", 0, 0, 0.6645], ["Zr", "1d", 0.5, 0.5, 0.1665], ["Zr", "1d", 0.5, 0.5, 0.4969], ["Zr", "1d", 0.5, 0.5, 0.8319], ["O", "1b", 0, 0.5, 0.0655], ["O", "1b", 0, 0.5, 0.2337], ["O", "1b", 0, 0.5, 0.3972], ["O", "1b", 0, 0.5, 0.5641], ["O", "1b", 0, 0.5, 0.7311], ["O", "1b", 0, 0.5, 0.8984], ["O", "1c", 0.5, 0, 0.1046], ["O", "1c", 0.5, 0, 0.4311], ["O", "1c", 0.5, 0, 0.5989], ["O", "1c", 0.5, 0, 0.7669], ["O", "1c", 0.5, 0, 0.9351]], "relaxed_in": "r²SCAN", "before_relaxation": {"source": "a calculated one from the Alexandria database", "space_group": "Pmm2", "cell": {"a": 3.631, "b": 3.645, "c": 15.827}, "sites": [["Zr", "1a", 0, 0, 0], ["Zr", "1a", 0, 0, 0.3309], ["Zr", "1a", 0, 0, 0.6641], ["Zr", "1d", 0.5, 0.5, 0.1667], ["Zr", "1d", 0.5, 0.5, 0.4965], ["Zr", "1d", 0.5, 0.5, 0.8317], ["O", "1b", 0, 0.5, 0.0649], ["O", "1b", 0, 0.5, 0.2332], ["O", "1b", 0, 0.5, 0.3963], ["O", "1b", 0, 0.5, 0.5631], ["O", "1b", 0, 0.5, 0.7301], ["O", "1b", 0, 0.5, 0.8976], ["O", "1c", 0.5, 0, 0.1054], ["O", "1c", 0.5, 0, 0.4308], ["O", "1c", 0.5, 0, 0.5988], ["O", "1c", 0.5, 0, 0.7671], ["O", "1c", 0.5, 0, 0.9356]]}}, "values": {"formation_energy_eV_per_atom": -3.562, "energy_above_hull_meV_per_atom": 82, "cohesive_energy_eV_per_atom": 7.41, "band_gap_eV": 0.68, "gap_is_direct": false, "least_direct_gap_eV": 1.09, "density_g_per_cm3": 5.95, "volume_Å3_per_atom": 11.87, "magnetic_order": "none", "dimensions_of_bonding": 3, "is_polar": true, "nearest_neighbours_Å": {"Zr–O": 2.04}, "neighbours": {"Zr1, Zr3, Zr5 and Zr6": "8 O (4 at 2.06 to 2.08 and 4 at 2.37 to 2.43 Å)", "Zr2": "6 O (2 at 2.08, 2 at 2.36 and 2 at 2.38 Å, the nearest two 121° apart) and 12 Zr at 3.59 to 3.63 Å", "Zr4": "6 O (2 at 2.04, 2 at 2.08 and 2 at 2.39 Å)", "O1, O2, O3, O4, O5, O6, O7, O8, O9, O10 and O11": "4 Zr (2 at 2.04 to 2.08 and 2 at 2.36 to 2.43 Å, the nearest two 119 to 124° apart)"}, "lowest_mixture_of_other_formulas": [{"formula": "ZrO2", "space_group": "P2_1/c", "share_of_atoms": 0.882, "formation_energy_eV_per_atom": -3.742, "structure_is_from": "the Materials Project"}, {"formula": "ZrO", "space_group": "P-62m", "share_of_atoms": 0.118, "formation_energy_eV_per_atom": -2.905, "structure_is_by_analogy": true}], "energy_above_that_mixture_meV_per_atom": 82}, "notes_on_the_results": {"notes": ["With a gap as narrow as this crystal's, r²SCAN can put the wrong valley lowest, as it does in Ge.", "Through their 8 O, Zr1, Zr3, Zr5 and Zr6 each share edges with 12 Zr. Through their 6 O, Zr2 and Zr4 each share edges with 6 Zr, and corners with 6 Zr (Zr–O–Zr 98 to 124°).", "Learned potentials relaxed some other structures of this formula and put them higher, and DFT didn't calculate them, so one may still be lower. The nearest are in space groups P-1 and C2/m, and are estimated to lie about 35 and 65 meV per atom higher.", "No moments survive from a start with parallel spins.", "The band gap is indirect, from the zone-boundary point k = (0, 0.5, 0.5) to a point near k = (0.5, 0.33, 0). The least direct gap lies at a point near k = (0.5, 0.26, 0). Here k is in the reciprocal axes of the conventional cell.", "At its size, the gap in r²SCAN is typically 20 to 40% too narrow, by our tests, and can be under half the real one."]}, "run_times": {"relaxation_and_ground_state": ["The learned potential PET-MAD, first guess at the structure, which DFT may not use (17 atoms): 10 s on 4 vCPUs (Intel Xeon).", "r²SCAN single point, 3 runs (17 atoms): from 16 s (50 k-points, spin-polarised) to 32 s (240 k-points) on 4 vCPUs (AMD EPYC), summing to 64 s.", "r²SCAN relaxation (17 atoms, 98 k-points, 7 steps): 9 s on 16 vCPUs (AMD EPYC).", "r²SCAN single point with band energies (17 atoms, 140 k-points, bands at 158 k-points): 18 s on 16 vCPUs (AMD EPYC).", "r²SCAN single point with band energies, 2 runs (17 atoms, 140 k-points): 12 s (bands at 10 k-points) and 29 s (bands at 32 k-points) on 4 vCPUs (AMD EPYC).", "Together these used 15 vCPU-minutes."]}}